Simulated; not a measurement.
{"formula": "Zn3(PO4)2", "space_group": "P-1", "property": "Bader charges", "method": {"name": "r²SCAN, with Bader's analysis of the density", "program": "our DFT code", "known_error": "In our tests on over 100 crystals, our DFT code's and VASP's mean charges of an element differed by 0.01 e in the median, and by about 0.3 e at most, in perchlorates, where our DFT code's match a calculation with all the electrons."}, "notes": ["A Bader charge is not an oxidation state: in a salt it's usually smaller, and in an alloy it also counts how the atoms share the space.", "Our own script averages the atoms' charges, and gives any maximum of the density on a bond between two like atoms of a non-metal or metalloid to those atoms.", "The remaining notes are on the crystal's structure and ground state.", "The gap in r²SCAN is typically 20 to 30% too narrow, by our tests."], "caution": "The crystal's structure or ground state is in some doubt; see the notes after the results.", "structure": {"cell": {"a": 4.937, "b": 5.146, "c": 6.499, "alpha": 72.64, "beta": 86.34, "gamma": 67.51}, "sites": [["Zn", "1a", 0, 0, 0], ["Zn", "2i", 0.2859, 0.2448, 0.3113], ["P", "2i", 0.3524, 0.3654, 0.7749], ["O", "2i", 0.136, 0.6776, 0.669], ["O", "2i", 0.2364, 0.2274, 0.9902], ["O", "2i", 0.3462, 0.6261, 0.1797], ["O", "2i", 0.3944, 0.1626, 0.6311]], "relaxed_in": "r²SCAN", "starting_structure": "a calculated one from the Open Quantum Materials Database"}, "values": {"mean_charges_e": {"Zn": 1.43, "P": 3.87, "O": -1.51}, "mean_basin_volumes_Å3": {"Zn": 10.1, "P": 2.7, "O": 13.7}}, "ground_state": {"method": "r²SCAN", "program": "our DFT code", "energy_above_hull_meV_per_atom": 14, "magnetic_order": "none"}, "notes_on_the_results": {"notes": ["The remaining notes are on the crystal's structure and ground state.", "The crystal lies 14 meV per atom above another structure of this formula, a measured one (COD 1534346) in space group C2/c."]}, "run_times": {"this_property": ["Our DFT code, r²SCAN single point with Bader charges (13 atoms, 280 k-points): 14 s on 16 vCPUs (AMD EPYC)."]}}